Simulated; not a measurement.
{"formula": "CuCrP2Se6", "space_group": "C2", "property": "effective masses", "method": {"name": "r²SCAN+rVV10 without spin–orbit coupling or phonons, as the bare bands' conductivity masses, averaged over each edge's carriers at 300 K", "program": "The DFT code and BoltzTraP2 26.3.1", "known_error": "We have no test on magnets, whose masses depend strongly on the functional."}, "notes": ["The layers lie in the ab plane.", "A carrier's mass is the harmonic mean over directions.", "The distance to the next band is the least at one k-point, among the states within 0.1 eV of the edge.", "A density-of-states mass is that of one band with both spins which would hold as many carriers.", "The moments are held in their order, which a real crystal may have lost at 300 K. Another order, even of nearly the same energy, can halve or double a heavy mass.", "Coordinates of k are in the reciprocal axes of the conventional cell.", "The remaining notes are on the crystal's structure and ground state.", "Without a U, the gap in r²SCAN+rVV10 of a compound with moments on an open d shell can be several times too narrow.", "r²SCAN+rVV10 can choose the wrong magnetic order, or give one to a crystal that really has none."], "caution": "Some of these results are doubtful; see the notes after them.", "structure": {"cell": {"a": 6.205, "b": 10.751, "c": 6.946, "beta": 106.89}, "sites": [["Cu", "2a", 0, 0, 0], ["Cr", "2a", 0, 0.6597, 0], ["P", "4c", 0.0536, 0.3269, 0.1654], ["Se", "4c", 0.2347, 0.8205, 0.2441], ["Se", "4c", 0.2422, 0.502, 0.246], ["Se", "4c", 0.2383, 0.658, 0.7549]], "relaxed_in": "r²SCAN+rVV10", "starting_structure": "a calculated one from the Materials Project"}, "values": {"electron_mass_mₑ": 1.5, "electron_masses_by_direction_mₑ": {"at 8° from the normal to the bc plane": 1.3, "along b": 1.5, "at 8° from c": 1.7}, "electron_mass_within_layers_mₑ": 1.4, "electron_density_of_states_mass_mₑ": 1.6, "effective_density_of_conduction_states_at_300_K_per_cm3": 5.2e+19, "conduction_bottom_at": "near k = (0, 0.65, 0.49)", "distance_to_the_next_conduction_band_of_its_spin_eV": 0.18, "distance_to_the_conduction_bottom_of_the_other_spin_eV": 0.27, "hole_mass_mₑ": 1.2, "hole_masses_by_direction_mₑ": {"at 6° from [101]": 0.89, "along b": 0.99, "at 13° from [10−1]": 2.7}, "hole_mass_within_layers_mₑ": 1.3, "hole_density_of_states_mass_mₑ": 1.3, "effective_density_of_valence_states_at_300_K_per_cm3": 3.8e+19, "valence_top_at": "near k = (0.57, 0, −0.68)", "distance_to_the_next_valence_band_of_its_spin_eV": 0.13, "distance_to_the_valence_top_of_the_other_spin_eV": 0.06}, "ground_state": {"method": "r²SCAN+rVV10", "program": "dft", "energy_above_hull_meV_per_atom": 0, "magnetic_order": "ferromagnetic", "kind_of_order_is_decided_in_this_method": false}, "notes_on_the_results": {"notes": ["The gap of these bands, 0.63 eV, is well under HSE06's, 1.37, but HSE06 can overstate the gaps of such compounds, so either may be the nearer.", "The remaining notes are on the crystal's structure and ground state.", "The magnetic order is undecided, since the lowest states are too close to rank with confidence.", "The gap depends on the order: in r²SCAN+rVV10 and on the same k-points, another state, with opposed spins and no net moment, has a gap that is 0.18 eV wider."]}, "run_times": {"this_property": ["r²SCAN+rVV10 single point with band energies, 6 runs (10 atoms, 192 k-points, spin-polarised): from 27 s (bands at 2 k-points) to 82 s (bands at 320 k-points) on 16 vCPUs (AMD EPYC), summing to 5.5 min.", "BoltzTraP2, band interpolation and Boltzmann transport (10 atoms, 7 bands, 573 irreducible k-points): 7 s on 4 vCPUs (Intel Xeon).", "Together these used 89 vCPU-minutes."]}}